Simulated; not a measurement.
{"material": "amorphous SiO₂/largely crystalline HfO₂ with an oxide layer of 75% Ag and 25% B", "family": "dipole layers between amorphous silica and largely crystalline hafnia", "design": {"dopant": "B", "codopant": "Ag", "share": 75}, "added_cations_1e14_per_cm2": {"Ag": 5.44, "B": 1.81}, "method": "Learned potentials made this structure. NEP89 quenched the two films, and PET-MAD relaxed them, and then, with every mass set to 25 u, melted the middle of the stack at 5000 K, held it at 3200 K for 4.5 ps, cooled it to 1400 K in 9 ps and then to 100 K, and relaxed it. r²SCAN at 500 eV (PAW, Γ point, dipole correction) then relaxed it for up to 12 steps, towards 0.12 eV/Å. Atoms tagged 0 stayed where the potentials put them, and those tagged 2 moved as one body. The undoped stacks' and crystalline oxides' values were calculated beforehand in the DFT code, with the same PAW files. A threshold shift is the vacuum step of a blank, which is the same stack with a layer of HfO₂, less this stack's.", "check_against_measurements": "This method missed its check: for six elements, differences between mean shifts were 0.32 V off, where 0.25 was allowed and predicting no change gives 0.44. That supports a large change's direction, and not its size. The other quantities are unchecked. No measured shift was compared for Ag. No measured shift was compared for B.", "limits": "There is no silicon channel, gate metal or fixed charge, and the layer was put at the interface by hand. The potentials have no explicit long-range electrostatics. PET-MAD's energies favour large dipoles more than r²SCAN's do, so it probably exaggerates differences between layers. The slab's free faces can set its gap. The melt's height is fixed by an assumed volume for each oxide, which the added thickness mostly repeats.", "note": "This is one small glass. Its step scatters from glass to glass by 0.6 to 1.2 V, depending on the layer, so only the mean of many is a prediction. A state's shares are as the DFT code divides it among the atoms, and another division would give other shares.", "zero_of_the_shifts": "The blank only adds HfO₂ to HfO₂, which should shift nothing, yet its vacuum step lies 0.26 ± 0.05 V from that of the stack with no layer, for an unknown cause. So the zero of these shifts is unsure by about that much, and those from the blank were mostly more negative than the measured ones.", "threshold_shift_of_all_cells_V": {"mean": -0.777, "standard_error": 0.094, "cells": 124, "mean_from_the_stack_with_no_layer": -0.51}, "r2SCAN": {"vacuum_step_hafnia_less_silica_eV": -0.947, "slab_gap_eV": 1.882, "highest_filled_state_shares": {"Si": 0.0, "O": 0.4, "Hf": 0.04, "B": 0.0, "Ag": 0.56}, "lowest_empty_state_shares": {"Si": 0.02, "O": 0.33, "Hf": 0.04, "B": 0.0, "Ag": 0.61}, "threshold_shift_V": -0.985, "largest_force_left_eV_per_angstrom": 0.365, "dopants": {"Ag": {"effective_coordination_number": 3.08, "oxygen_bond_angstrom": 2.321, "share_of_its_oxygens_on_Si": 0.31, "share_of_its_oxygens_on_Hf": 0.75}, "B": {"effective_coordination_number": 3.22, "oxygen_bond_angstrom": 1.414, "share_of_its_oxygens_on_Si": 0.29, "share_of_its_oxygens_on_Hf": 0.71}}, "Si_O_Si_bridges": 45, "oxygens_on_one_Si": 6, "O_O_bonds": 0}, "structure_from_the_learned_potentials": {"cell_angstrom": [10.5, 10.5, 28.0], "elements": "Si O O O O Si Si O O O Si O Si O O Si Si O Si Si O O O O O O O Si O O Si O O O O O O O Si O Si Si O O Si O Si O O O O Si O O O O Si O O O Si O O Si O O Si O O Si Si Si O Hf Hf O O O O O O O O Hf O Hf O O O O O Hf O Hf O Hf O O O O O Hf Hf O O Hf Hf O O O O O Hf Hf O O O O Hf Hf O O O O Hf Hf O O O O Hf Hf O O Hf Hf O Hf Hf O O O Hf O B O Ag O Ag O Ag Ag Ag O B O Ag O", "tags": "00000101101101110010101010110010110000110110010101101101111000011010010022122212111111222121212112212111221211122211112212211211122222211221221111111111111111", "positions_angstrom": [[2.89, 8.423, 5.588], [7.888, 6.806, 5.936], [8.286, 2.009, 6.914], [9.665, 8.575, 5.44], [4.387, 8.602, 5.012], [9.083, 2.181, 12.213], [6.776, 9.222, 8.469], [4.108, 3.347, 9.597], [0.464, 4.956, 12.907], [8.072, 8.752, 7.605], [10.258, 8.776, 11.033], [10.452, 5.353, 10.355], [1.938, 3.24, 6.655], [7.148, 10.418, 9.512], [8.722, 6.356, 13.246], [9.309, 6.236, 9.608], [1.843, 8.073, 8.129], [3.144, 2.26, 6.175], [8.1, 7.871, 13.043], [1.388, 6.0, 6.13], [6.11, 2.08, 10.339], [4.971, 0.527, 5.423], [1.11, 8.488, 11.893], [1.742, 9.541, 5.231], [7.895, 6.174, 10.381], [8.966, 5.626, 8.124], [6.747, 7.74, 12.133], [9.356, 4.87, 13.4], [0.643, 9.047, 7.588], [0.4, 2.81, 6.351], [0.35, 1.188, 9.925], [2.182, 4.626, 5.892], [3.834, 8.591, 11.688], [8.592, 3.778, 12.363], [7.006, 9.18, 5.178], [5.868, 2.868, 5.867], [1.496, 6.551, 7.661], [10.315, 5.756, 5.832], [2.459, 7.899, 11.22], [5.293, 5.959, 10.909], [8.16, 8.385, 6.011], [6.663, 0.647, 10.893], [7.856, 1.14, 11.873], [10.125, 0.452, 5.96], [8.85, 5.644, 6.501], [1.954, 1.542, 9.936], [0.329, 9.528, 6.05], [2.29, 8.186, 9.64], [4.987, 1.571, 7.926], [10.066, 2.2, 10.914], [2.315, 6.307, 11.525], [9.874, 1.693, 6.932], [0.003, 10.213, 10.395], [5.481, 10.337, 11.626], [2.157, 7.042, 5.152], [7.858, 8.688, 14.379], [6.491, 6.997, 10.69], [1.98, 3.868, 10.966], [9.915, 7.748, 9.796], [5.635, 9.435, 7.342], [4.702, 1.822, 6.334], [6.578, 3.609, 8.228], [3.113, 8.473, 7.205], [1.153, 5.163, 11.43], [9.806, 1.878, 13.596], [1.97, 3.516, 8.24], [2.519, 3.062, 9.686], [10.328, 1.296, 8.417], [8.047, 4.34, 6.037], [5.451, 2.692, 8.999], [7.188, 3.207, 6.759], [5.518, 9.542, 5.729], [3.467, 2.061, 21.16], [10.466, 0.59, 22.553], [3.214, 10.215, 18.889], [6.962, 2.06, 21.164], [5.211, 4.548, 22.93], [5.217, 6.989, 22.981], [4.579, 8.296, 19.323], [5.218, 9.797, 22.926], [2.954, 9.292, 17.101], [8.937, 8.517, 19.304], [7.884, 1.072, 15.133], [3.723, 4.329, 18.667], [1.347, 0.459, 18.799], [9.999, 10.158, 18.292], [10.463, 4.588, 20.973], [10.461, 7.312, 21.167], [10.472, 9.84, 20.969], [3.164, 6.74, 16.128], [1.719, 9.795, 22.924], [8.949, 7.303, 17.78], [3.464, 4.589, 20.974], [5.338, 6.702, 16.3], [10.464, 2.063, 21.167], [7.048, 4.179, 18.632], [8.073, 10.147, 17.511], [3.465, 7.31, 21.17], [8.712, 4.548, 22.928], [7.56, 3.214, 16.992], [6.969, 7.308, 21.161], [3.918, 10.217, 15.461], [10.351, 4.422, 18.784], [0.154, 3.447, 17.109], [1.719, 1.736, 22.976], [3.467, 0.59, 22.551], [1.748, 2.073, 17.388], [8.71, 6.992, 22.988], [9.277, 4.278, 14.866], [9.08, 8.755, 12.096], [8.773, 3.179, 19.37], [3.471, 9.834, 20.969], [6.965, 5.842, 22.557], [8.713, 3.178, 21.455], [5.324, 3.261, 19.356], [3.612, 1.458, 18.243], [3.14, 6.326, 18.826], [5.452, 5.352, 17.897], [6.964, 0.592, 22.555], [8.714, 8.428, 21.452], [2.551, 1.226, 15.721], [1.712, 4.544, 22.928], [8.718, 9.801, 22.92], [8.525, 5.595, 18.694], [9.061, 2.464, 15.822], [1.714, 8.426, 21.452], [5.276, 8.671, 15.644], [0.352, 6.182, 17.822], [10.291, 1.068, 16.86], [5.212, 1.741, 22.983], [5.214, 3.18, 21.455], [5.218, 8.426, 21.454], [1.708, 6.987, 22.982], [6.965, 9.838, 20.972], [10.46, 5.84, 22.558], [7.084, 9.908, 15.786], [2.137, 8.297, 19.378], [1.715, 3.178, 21.453], [3.462, 5.84, 22.56], [7.278, 7.337, 16.779], [8.712, 1.741, 22.982], [6.966, 4.586, 20.973], [1.893, 7.469, 17.412], [0.089, 8.626, 17.179], [3.45, 7.491, 19.554], [5.42, 5.288, 15.009], [5.459, 3.057, 15.758], [6.277, 8.019, 9.446], [7.027, 0.799, 19.077], [5.461, 0.735, 15.97], [2.31, 4.831, 15.048], [6.534, 4.145, 11.431], [1.231, 1.586, 14.212], [3.957, 10.153, 13.462], [4.424, 9.708, 12.282], [1.729, 3.497, 19.26], [4.97, 5.725, 13.042], [2.998, 3.754, 16.952]]}, "structure_after_r2SCAN": {"cell_angstrom": [10.5, 10.5, 28.0], "elements": "Si O O O O Si Si O O O Si O Si O O Si Si O Si Si O O O O O O O Si O O Si O O O O O O O Si O Si Si O O Si O Si O O O O Si O O O O Si O O O Si O O Si O O Si O O Si Si Si O Hf Hf O O O O O O O O Hf O Hf O O O O O Hf O Hf O Hf O O O O O Hf Hf O O Hf Hf O O O O O Hf Hf O O O O Hf Hf O O O O Hf Hf O O O O Hf Hf O O Hf Hf O Hf Hf O O O Hf O B O Ag O Ag O Ag Ag Ag O B O Ag O", "tags": "00000101101101110010101010110010110000110110010101101101111000011010010022122212111111222121212112212111221211122211112212211211122222211221221111111111111111", "positions_angstrom": [[2.89, 8.423, 5.588], [7.888, 6.806, 5.936], [8.286, 2.009, 6.914], [9.665, 8.575, 5.44], [4.387, 8.602, 5.012], [9.101, 2.119, 12.176], [6.776, 9.222, 8.469], [4.113, 3.348, 9.586], [0.428, 4.85, 12.844], [8.072, 8.752, 7.605], [10.244, 8.729, 11.003], [10.465, 5.28, 10.296], [1.938, 3.24, 6.655], [7.154, 10.427, 9.479], [8.766, 6.32, 13.085], [9.32, 6.198, 9.599], [1.843, 8.073, 8.129], [3.144, 2.26, 6.175], [8.059, 7.794, 12.932], [1.388, 6.0, 6.13], [6.079, 2.05, 10.346], [4.971, 0.527, 5.423], [1.064, 8.385, 11.899], [1.742, 9.541, 5.231], [7.904, 6.136, 10.356], [8.966, 5.626, 8.124], [6.68, 7.615, 12.077], [9.299, 4.806, 13.294], [0.643, 9.047, 7.588], [0.4, 2.81, 6.351], [0.394, 1.126, 9.899], [2.182, 4.626, 5.892], [3.823, 8.51, 11.674], [8.59, 3.713, 12.22], [7.006, 9.18, 5.178], [5.868, 2.868, 5.867], [1.496, 6.551, 7.661], [10.315, 5.756, 5.832], [2.431, 7.85, 11.211], [5.276, 5.871, 10.69], [8.16, 8.385, 6.011], [6.655, 0.615, 10.871], [7.885, 1.088, 11.807], [10.125, 0.452, 5.96], [8.85, 5.644, 6.501], [2.0, 1.488, 9.884], [0.329, 9.528, 6.05], [2.275, 8.194, 9.642], [4.987, 1.571, 7.926], [10.146, 2.117, 10.925], [2.302, 6.241, 11.459], [9.874, 1.693, 6.932], [0.076, 10.142, 10.351], [5.49, 10.253, 11.568], [2.157, 7.042, 5.152], [7.812, 8.547, 14.293], [6.474, 6.923, 10.605], [1.985, 3.779, 10.985], [9.947, 7.695, 9.766], [5.635, 9.435, 7.342], [4.702, 1.822, 6.334], [6.578, 3.609, 8.228], [3.113, 8.473, 7.205], [1.138, 5.093, 11.392], [9.859, 1.885, 13.558], [1.97, 3.516, 8.24], [2.536, 3.022, 9.665], [10.328, 1.296, 8.417], [8.047, 4.34, 6.037], [5.458, 2.686, 9.001], [7.188, 3.207, 6.759], [5.518, 9.542, 5.729], [3.205, 1.794, 20.73], [10.204, 0.324, 22.123], [2.947, 9.909, 18.484], [6.701, 1.794, 20.735], [4.95, 4.281, 22.5], [4.956, 6.722, 22.551], [4.285, 8.012, 18.859], [4.957, 9.531, 22.496], [2.625, 9.078, 16.671], [8.673, 8.27, 18.903], [7.742, 0.911, 14.74], [3.48, 4.135, 18.281], [1.134, 0.251, 18.449], [9.714, 9.963, 18.012], [10.202, 4.322, 20.543], [10.199, 7.045, 20.738], [10.21, 9.573, 20.539], [2.938, 6.58, 15.757], [1.457, 9.528, 22.494], [8.713, 7.084, 17.375], [3.202, 4.322, 20.544], [5.092, 6.66, 16.054], [10.203, 1.796, 20.737], [6.805, 3.985, 18.234], [7.775, 10.111, 17.287], [3.203, 7.043, 20.74], [8.451, 4.281, 22.498], [7.302, 3.044, 16.597], [6.707, 7.041, 20.732], [3.68, 10.278, 15.274], [10.107, 4.204, 18.377], [-0.01, 3.239, 16.715], [1.457, 1.47, 22.546], [3.206, 0.324, 22.121], [1.474, 1.812, 16.994], [8.449, 6.726, 22.558], [9.039, 4.235, 14.732], [8.993, 8.736, 11.98], [8.544, 2.963, 18.943], [3.209, 9.568, 20.54], [6.703, 5.575, 22.127], [8.451, 2.911, 21.025], [5.06, 2.993, 18.914], [3.532, 0.995, 17.596], [2.819, 6.071, 18.409], [5.192, 5.184, 17.563], [6.702, 0.326, 22.126], [8.452, 8.161, 21.023], [2.102, 1.086, 15.252], [1.45, 4.278, 22.499], [8.457, 9.534, 22.491], [8.287, 5.382, 18.296], [8.89, 2.282, 15.523], [1.452, 8.159, 21.022], [5.034, 8.666, 15.414], [0.089, 5.955, 17.391], [10.031, 0.882, 16.604], [4.951, 1.474, 22.553], [4.952, 2.913, 21.025], [4.956, 8.159, 21.024], [1.447, 6.72, 22.552], [6.704, 9.571, 20.542], [10.198, 5.574, 22.128], [6.881, 9.848, 15.528], [1.849, 8.028, 18.961], [1.454, 2.912, 21.023], [3.2, 5.573, 22.13], [6.982, 7.224, 16.514], [8.451, 1.474, 22.552], [6.704, 4.319, 20.544], [1.591, 7.265, 16.977], [-0.199, 8.459, 16.839], [3.148, 7.224, 19.131], [5.265, 5.266, 14.729], [5.307, 2.983, 15.181], [6.29, 8.005, 9.419], [6.059, 0.755, 18.351], [5.317, 0.762, 15.592], [2.73, 4.559, 14.649], [6.508, 4.116, 11.476], [1.618, 2.258, 13.476], [3.802, 10.248, 13.264], [4.371, 9.694, 12.194], [1.499, 3.226, 18.857], [4.75, 5.655, 12.778], [2.813, 3.453, 16.602]]}, "run_times": ["melt and quench of 2 cells with the learned potential PET-MAD, 64 runs (158 atoms): 3,214 to 6,331 s each on 4 vCPUs (AMD EPYC, Intel Xeon).", "r²SCAN relaxation, 126 runs (158 atoms): 135 to 856 s each on 16 vCPUs (AMD EPYC, Intel Xeon).", "HSE06 single point, 4 runs (158 atoms): 378 to 540 s each on 16 vCPUs (AMD EPYC)."]}